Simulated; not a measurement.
{"formula": "BiCuMo2O8", "space_group": "P1", "property": "relaxed structure and formation energy", "method": {"name": "r²SCAN", "program": "dft", "known_error": "On oxides and halides in our tests, it missed measured formation enthalpies by 0.07 eV per atom and volumes by 1% on average. Its competing phases and elements may have used any of our builds. Put on one zero, their energies agreed within 0.13 meV per atom in nine of ten, but about one magnetic run in fifty ended in another state."}, "notes": ["The values with spin–orbit coupling rest on a further run, with no atom moved. All the others leave it out. In our tests on four compounds of Pb, formation energies lay 0.12 eV per atom below measured enthalpies on average without the coupling, and 0.03 below with it.", "The hull is built from a list of measured and predicted phases of these elements, in the same method. Most of those were relaxed by a learned potential and then loosely by DFT, which in a few left the potential's cell as it was.", "In our tests the cohesive energies of 22 transition metals missed by 0.4 eV per atom on average, and a compound carries its elements' errors in proportion.", "Without spin–orbit coupling, which lowers free atoms of Tl, Pb, Bi and Po, the cohesive energy is too high.", "A label such as Mo1 counts that element's sites, in the structure's order.", "Our list of phases has no other structure of this formula, so none was compared.", "r²SCAN binds monovalent Cu in oxides too weakly against divalent Cu and the metal, by about 0.1 eV for each Cu atom in our test against measurement. So it makes Cu₂O unstable against CuO and Cu, though the real one is stable.", "r²SCAN puts Cu's and Ag's filled d levels too high, so such a compound's gap is typically 0.8 to 1.5 eV too narrow, and can close."], "values": {"formation_energy_eV_per_atom": -1.751, "energy_above_hull_meV_per_atom": 14, "cohesive_energy_eV_per_atom": 5.1, "band_gap_eV": 0.98, "gap_is_direct": false, "least_direct_gap_eV": 1.14, "density_g_per_cm3": 6.25, "volume_Å3_per_atom": 13.12, "magnetic_order": "none", "formation_energy_with_spin_orbit_eV_per_atom": -1.705, "band_gap_with_spin_orbit_eV": 0.88, "least_direct_gap_with_spin_orbit_eV": 0.94, "dimensions_of_bonding": 3, "is_polar": true, "nearest_neighbours_Å": {"Mo–O": 1.76, "Cu–O": 1.84, "Bi–O": 2.31}, "neighbours": {"Bi": "6 O at 2.31 to 2.41 Å [BiO₆ octahedron, angles 78 to 101°]", "Cu": "6 O (2 at 1.84, 1 at 2.27 and 3 at 2.66 to 2.85 Å, the nearest two 170° apart) [1 more O at 3.23 Å]", "Mo1": "6 O (5 at 1.76 to 2.08 and 1 at 2.36 Å) [MoO₆ octahedron, uneven bonds, angles 72 to 104°]", "Mo2": "6 O at 1.77 to 2.34 Å [MoO₆ octahedron, uneven bonds, angles 72 to 105°]", "O1": "1 Mo at 1.76 Å, 1 Bi at 2.37 Å (Mo–O–Bi 140°) and 1 Cu at 2.66 Å", "O2": "1 Mo at 1.77 Å, 1 Cu at 2.27 Å and 1 Bi at 2.41 Å", "O3 and O8": "2 Mo at 1.98 to 2.09 Å (108 to 109° apart), 1 Bi at 2.31 to 2.35 Å and 1 Cu at 2.80 to 2.85 Å", "O4 and O7": "2 Mo (1 at 1.83 and 1 at 2.34 to 2.36 Å) and 1 Cu at 1.84 Å", "O5 and O6": "1 Mo at 1.77 to 1.78 Å and 1 Bi at 2.33 to 2.36 Å (Mo–O–Bi 133 to 134°)"}, "shortest_distances_of_other_pairs_Å": {"Mo–Mo": 3.3, "Cu–Mo": 3.38, "Bi–Cu": 3.73, "Bi–Mo": 3.79}, "lowest_mixture_of_other_formulas": [{"formula": "Bi2Mo3O12", "space_group": "P2_1/c", "share_of_atoms": 0.708, "formation_energy_eV_per_atom": -1.909, "structure_is_from": "the Materials Project"}, {"formula": "CuMoO4", "space_group": "P-1", "share_of_atoms": 0.25, "formation_energy_eV_per_atom": -1.65, "structure_is_from": "the Materials Project"}, {"formula": "Cu", "share_of_atoms": 0.042}], "energy_above_that_mixture_meV_per_atom": 14}, "structure": {"cell": {"a": 4.985, "b": 6.056, "c": 6.143, "alpha": 110.06, "beta": 92.56, "gamma": 112.6}, "sites": [["Bi", "1a", 0, 0, 0], ["Cu", "1a", 0.4731, 0.9831, 0.4766], ["Mo", "1a", 0.2372, 0.4673, 0.6696], ["Mo", "1a", 0.7626, 0.5329, 0.3332], ["O", "1a", -0.0066, 0.2525, 0.7798], ["O", "1a", 0.0201, 0.753, 0.2311], ["O", "1a", 0.0374, 0.6939, 0.6668], ["O", "1a", 0.4496, 0.2918, 0.5222], ["O", "1a", 0.4982, 0.7246, 0.9261], ["O", "1a", 0.5091, 0.2792, 0.0737], ["O", "1a", 0.5495, 0.7091, 0.4764], ["O", "1a", 0.961, 0.3069, 0.3402]], "relaxed_in": "r²SCAN", "before_relaxation": {"source": "a calculated one from the Alexandria database", "space_group": "P1", "cell": {"a": 5.102, "b": 6.105, "c": 6.246, "alpha": 109.68, "beta": 92.16, "gamma": 113.07}, "sites": [["Bi", "1a", 0, 0, 0], ["Cu", "1a", 0.4814, 0.989, 0.4838], ["Mo", "1a", 0.2413, 0.4733, 0.665], ["Mo", "1a", 0.7567, 0.5267, 0.3345], ["O", "1a", 0.0031, 0.2528, 0.778], ["O", "1a", 0.0058, 0.7515, 0.2279], ["O", "1a", 0.0331, 0.6933, 0.6655], ["O", "1a", 0.455, 0.2928, 0.5219], ["O", "1a", 0.5006, 0.7284, 0.921], ["O", "1a", 0.5037, 0.2743, 0.0758], ["O", "1a", 0.5411, 0.7065, 0.4734], ["O", "1a", 0.9633, 0.3061, 0.3367]]}}, "notes_on_the_results": {"notes": ["DFT reaches this structure both by itself and after a learned potential has taken the relaxation's first steps. No distortion of lower symmetry was looked for, except any that an order of spins or orbitals brings, so the crystal may be unstable against one.", "Through its 6 O, Bi shares corners with 4 Cu and 8 Mo. Through its 6 O, Cu shares edges with 4 Mo, and corners with 4 Bi and 2 Mo. Through its 6 O, each Mo shares edges with 2 Cu and 2 Mo, and corners with 4 Bi and 1 Cu.", "The formation energy is relative to rhombohedral Bi, fcc Cu, bcc Mo and O₂ molecules.", "No lower state came from starting with parallel or opposed spins.", "The band gap is indirect, from the zone-boundary point k = (0.5, −0.5, 0) to a point near k = (0.2, 0.45, −0.22). The least direct gap lies at a point near k = (−0.29, 0.5, 0.14). Here k is in the reciprocal axes of the conventional cell."]}, "run_times": {"relaxation_and_ground_state": ["The learned potential PET-MAD, first guess at the structure, which DFT may not use (12 atoms): 14 s on 4 vCPUs (AMD EPYC).", "r²SCAN single point, 5 runs (12 atoms): from 8 s (48 k-points, light settings) to 30 s (64 k-points, spin-polarised) on 4 vCPUs (AMD EPYC), summing to 97 s.", "r²SCAN single point (12 atoms, 252 k-points): 16 s on 16 vCPUs (AMD EPYC).", "r²SCAN relaxation, 2 runs (12 atoms): 17 s (64 k-points, 7 steps) and 20 s (120 k-points, 9 steps) on 16 vCPUs (AMD EPYC).", "r²SCAN single point with band energies, 3 runs (12 atoms, 160 k-points): from 11 s (bands at 15 k-points) to 27 s (bands at 447 k-points) on 16 vCPUs (AMD EPYC), summing to 52 s.", "r²SCAN+SOC single point with band energies (12 atoms, 80 k-points, bands at 16 k-points): 28 s on 16 vCPUs (AMD EPYC).", "Together these used 43 vCPU-minutes."]}}